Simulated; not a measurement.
{"formula": "SrCa3(CO3)4", "space_group": "R32", "property": "band gap", "method": {"name": "HSE06, without phonons or spin–orbit coupling, but for the values that name the coupling", "program": "dft"}, "structure": {"cell": {"a": 10.159, "c": 8.736}, "sites": [["Sr", "3a", 0, 0, 0], ["Ca", "9d", 0.5324, 0, 0], ["C", "3b", 0, 0, 0.5], ["C", "9e", 0.466, 0, 0.5], ["O", "9e", 0.5929, 0, 0.5], ["O", "9e", 0.8735, 0, 0.5], ["O", "18f", 0.0072, 0.2064, 0.8262]], "relaxed_in": "r²SCAN", "starting_structure": "a calculated one from the Alexandria database"}, "values": {"band_gap_eV": 6.85, "gap_type": "direct", "valence_top_at": "Γ", "conduction_bottom_at": "Γ", "least_direct_gap_eV": 6.85, "band_gap_with_spin_orbit_eV": 6.85}, "ground_state": {"method": "r²SCAN", "program": "dft", "energy_above_hull_meV_per_atom": 19, "band_gap_eV": 5.55, "magnetic_order": "none"}, "notes_on_the_results": {"notes": ["Spin–orbit coupling doesn't change the gap in r²SCAN on this structure, and so is taken not to change HSE06's."], "on_the_method": {"known_error": "In our tests on 19 crystals other than halides to which it gave over 6 eV, HSE06 missed the measured gap, mostly an edge of absorption, by 0.65 eV on average, and was usually too narrow."}}, "run_times": {"this_property": ["HSE06 single point with band energies (20 atoms, 3×3×3 k-mesh, bands at 5 k-points): 33 s on 16 vCPUs (AMD EPYC).", "r²SCAN+SOC single point with band energies (20 atoms, 54 k-points, with a search for the band edges over many further k-points): 43 s on 16 vCPUs (AMD EPYC).", "Together these used 20 vCPU-minutes.", "Of these, the runs added for a study of the band edges with spin–orbit coupling (methods run: r²SCAN+SOC) used 11 vCPU-minutes.", "A calculation may also rest on runs that weren't added for it."]}}